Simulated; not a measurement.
{"molecule": "SnEt", "what": "The cross section and rate for the ionisation of ethyltin by electrons, with its polarisability, in the gas", "formula": "C2H5Sn", "ligands": {"Et": "ethyl"}, "about": "Each species is calculated as one molecule in vacuum, in its lowest form found. Molecules are chosen to fill series, and some have never been made.", "series": ["The ions of MEt, in the gas", "The ions of SnX, in the gas", "The ions of SnHₙEt, in the gas", "The ions of SnMeₙEt, in the gas", "The ions of SnEtₙ, in the gas", "The ions of SnEtClₙ, in the gas"], "method": {"structure": "The lowest form found of the neutral, a doublet, from starts that the learned potential OrbMol-v2 proposed. It was relaxed in ωB97X-D3(BJ), in PySCF.", "cross_section": "The binary-encounter-Bethe (BEB) model of Kim and Rudd (Phys. Rev. A 50, 3954), a formula with no fitted constant, on the binding and kinetic energies of Hartree–Fock orbitals from PySCF 2.15.1. Those are in def2-TZVP. The level with the largest share (95%) of the orbital that ωB97X-D3(BJ)'s ion lacks is moved to ωB97M-V's vertical ionisation energy, as is any that lies above that, and the others keep Hartree–Fock's energies, which are often too deep. The rates depend strongly on those levels, so they're rougher than the peak. It's the total over all the ions that a collision gives, but leaves out excitation followed by autoionisation. Orbitals of like energies are listed together. Atoms beyond Ne have that basis uncontracted, and SBKJC core potentials, after Huo and Kim (Chem. Phys. Lett. 319, 576). Ionisation from those cores is left out.", "on_G₀W₀'s_levels": "The same sum, on ωB97X-D3(BJ)'s orbitals in that basis, with their binding energies from PySCF's G₀W₀ (density-fitted, by analytic continuation), and with no level moved. Each estimates a band of the photoelectron spectrum, without spin–orbit coupling, though beyond about 20 eV a real band often breaks up into satellites. Levels that DFT puts deeper than 40 eV only keep DFT's energies, and are marked so. A level's make-up is Löwdin's, in the free atoms' orbitals. Each spin has levels of its own, which only roughly stand for the ion's multiplets.", "dipole_and_polarisability": "ωB97M-V without its VV10 term, in PySCF, with all electrons in x2c-TZVPPall and diffuse functions. The polarisability is the electronic part alone, from the dipole in small static fields."}, "checks_against_measurements": ["On 13 measured peak cross sections of main-group molecules (etchants, CO2 and halides of Si, Ga, Ge and Sn), BEB on Hartree–Fock's levels is off by a mean of 1.54 Å² (20.6%), and it misses the limits that were set beforehand (20% in values, 50% in their differences, and 85% of those with the right sign). Its mean signed error is -9.8%, and its largest is 3.71 Å². Its differences between related molecules are 38% off, and 10 of the 11 that are clearly not zero have the right sign. On those 13, BEB on G₀W₀'s levels is off by 22.7%, and misses the limits too. On 7 more (alcohols, oxides of nitrogen and C2H2), which are too few to judge, the two are off by 12.5% and 20.6%, or 16.1% and 19.5% with a rough value for SiMe4.", "The rates, and the cross sections away from the peak, aren't checked.", "On 240 measured photoelectron bands up to 20 eV, of 50 small closed-shell molecules with no metal (matched in order), G₀W₀ is off by a mean of 0.24 eV (1.6%) and at most 1.0 eV, which passes the limit of 3% that was set beforehand. On 58 measured first bands of closed shells, many with heavy atoms, G₀W₀ is off by a mean of 0.15 eV (1.3%) and at most 0.5 eV, which passes the limit of 3% that was set beforehand. Radicals' aren't checked.", "On 16 measured polarisabilities (of hydrides, halides, three metallocenes and OsO4), ωB97M-V is off by a mean of 0.31 Å³ (3.6%), which passes the limit of 6% that was set beforehand, as do its trends. It had no case like this one, so this counts as unchecked."], "vertical_ionisation_energy_eV": {"ωB97M-V": 6.69, "PBE0-D3(BJ)": 6.73, "r²SCAN-D4": 6.82, "B2GP-PLYP-D3(BJ)": 6.67, "CCSD(T)": 6.73}, "Hartree–Fock_orbitals_[binding_eV,kinetic_eV,electrons]": [[6.8, 9.0, 1, "moved to the ionisation energy"], [8.5, 18.6, 1], [8.9, 20.6, 1], [13.2, 19.4, 1], [13.2, 27.5, 2], [13.7, 27.7, 1], [14.0, 29.4, 1], [14.5, 23.0, 1], [15.8, 22.0, 1], [16.2, 17.7, 1], [16.2, 23.8, 2], [22.5, 32.4, 2], [27.4, 34.0, 2], [305.1, 435.9, 4]], "BEB_cross_section_Å²": {"8 eV": 0.45, "10 eV": 1.4, "12 eV": 2.35, "15 eV": 3.7, "20 eV": 6.11, "30 eV": 8.99, "50 eV": 10.7, "70 eV": 10.6, "100 eV": 9.83, "200 eV": 7.28, "500 eV": 4.06, "1000 eV": 2.41}, "its_peak": {"eV": 57, "Å²": 10.8}, "BEB_rate_coefficient_for_Maxwellian_electrons_m³_per_s": {"kT = 2 eV": {"value": 1.5e-15, "with_the_methods'_highest_and_lowest_ionisation_energies": [1.4e-15, 1.5e-15]}, "kT = 3 eV": {"value": 6.8e-15, "with_the_methods'_highest_and_lowest_ionisation_energies": [6.4e-15, 6.8e-15]}, "kT = 5 eV": {"value": 2.8e-14, "with_the_methods'_highest_and_lowest_ionisation_energies": [2.7e-14, 2.8e-14]}, "kT = 10 eV": {"value": 1e-13, "with_the_methods'_highest_and_lowest_ionisation_energies": [1e-13, 1e-13]}}, "on_G₀W₀'s_levels": {"G₀W₀_levels_[binding_eV,kinetic_eV,electrons,make-up]": [[6.7, 9.4, 1, "96% Sn 5p"], [8.5, 21.0, 1, "38% C 2p, 32% Sn 5p"], [8.8, 21.9, 1, "43% C 2p, 31% Sn 5p"], [12.6, 27.5, 3, "52% C 2p, 39% H 1s"], [12.9, 29.4, 1, "64% C 2p, 25% H 1s"], [13.2, 24.9, 1, "56% C 2p, 28% Sn 5s"], [13.7, 24.2, 1, "52% C 2p, 25% Sn 5s"], [14.8, 19.3, 1, "57% C 2p, 23% Sn 5s"], [14.9, 15.8, 1, "46% C 2p, 41% Sn 5s"], [15.1, 24.2, 2, "64% C 2p, 31% H 1s"], [20.0, 33.0, 2, "38% C 2s, 36% H 1s"], [23.8, 34.7, 2, "60% C 2s, 29% H 1s"], [279.1, 435.5, 4, "99% C 1s", "DFT's"]], "BEB_cross_section_Å²": {"8 eV": 0.449, "10 eV": 1.38, "12 eV": 2.31, "15 eV": 3.85, "20 eV": 6.53, "30 eV": 9.68, "50 eV": 11.5, "70 eV": 11.4, "100 eV": 10.5, "200 eV": 7.75, "500 eV": 4.31, "1000 eV": 2.56}, "its_peak": {"eV": 56, "Å²": 11.5}, "BEB_rate_coefficient_for_Maxwellian_electrons_m³_per_s": {"kT = 2 eV": 1.5e-15, "kT = 3 eV": 6.9e-15, "kT = 5 eV": 2.9e-14, "kT = 10 eV": 1.1e-13}, "agreement": "Its first level, at 6.67 eV, is 2% above ωB97M-V's vertical ionisation energy without its spin–orbit shift. Its peak is 7% above that on Hartree–Fock's levels, and its rate at kT = 3 eV is 3% above theirs."}, "in_ωB97M-V": {"dipole_moment_D": 0.46, "mean_polarisability_Å³": 11.8}, "atoms_in_ωB97X-D3(BJ)_Å": "Sn 0.000 0.000 0.000; C -1.564 1.856 -2.026; C -1.132 0.402 -1.822; H -2.127 1.995 -2.956; H -2.198 2.201 -1.205; H -0.700 2.526 -2.063; H -2.001 -0.267 -1.808; H -0.515 0.054 -2.660", "run_times": ["ωB97X-D3(BJ) relaxations of a neutral species, with its vibrations, and its single points in four functionals and with spin–orbit coupling, and its ions at that structure, its Hartree–Fock orbitals and its dipole in small fields, in PySCF (8 atoms): 554 s on 4 vCPUs (AMD EPYC).", "ωB97X-D3(BJ) single points of a neutral and its cation, with the neutral's Hartree–Fock orbitals and G0W0 levels, in PySCF (8 atoms): 37 s on 4 vCPUs (Intel Xeon)."]}